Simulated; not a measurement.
{"fragment": "H2", "formula": "H2", "covered_by": "H*, 12 in the cell, or 11.5 a nm²", "face": "δ-Ni₂Si(100)", "about": "Part of a network of reactions for the thermal atomic layer deposition of Ni2Si on itself. The slab was cut from the crystal at rev-vdW-DF2's lattice (a = 5.016, b = 3.715, c = 7.040 Å), and is 6.9 Å thick, with its lowest 44% of atoms held and Ni outermost. In rev-vdW-DF2 it had the lowest surface energy, by only 1 to 3%, of 57 endings of 9 low-index faces that aren't polar, each in its smallest cell, at chemical potentials midway between those of the film's equilibria with its two neighbouring solids. In rev-vdW-DF2's tests of this slab with Cl, CO and an adatom, a finer k-mesh than the energies' moved an energy of adsorption by up to 0.007 eV (0.5%), a wider cell (where the site was the same) by 0.009 eV (0.7%), and more held layers by 0.07 eV (5.0%), where the percentages are of those energies' mean size. The film is taken to be this form of the crystal, though it may grow in another, or be amorphous.", "method": "Plane-wave PAW DFT in our DFT code. rev-vdW-DF2 made the structures and vibrations, from starts that learned potentials proposed, and r²SCAN+rVV10, optB88-vdW and RPBE are single points on those structures. optB88-vdW is close kin to rev-vdW-DF2, so their agreement shows little. RPBE has no dispersion, so it binds large fragments too weakly, to the slab and to each other. A star marks what is adsorbed. Energies are electronic, with no zero-point energy unless they say so. PET-MAD ran with D3 dispersion. The slab is Ni48Si24, with its lowest 32 atoms held, in a cell of 1.05 nm² by 22.5 Å, with a dipole correction. Its k-mesh is 2×2 shifted for structures and 3×3 for energies, which are extrapolated from a Gaussian smearing of 0.2 eV. Each energy had a search for lower electronic states. rev-vdW-DF2's also tested for a magnet, and the other methods have spin only where it found one. In a bond or a structure the slab's atoms are marked (s) and the layer's (l), and z is from the slab's highest atom under the layer alone. Atoms count as bonded within 1.22 times the sum of their covalent radii plus 0.1 Å, and hollows of different stacking aren't told apart. Wavenumbers are with the slab held still, so by the reduced mass the stretch of a bond to one of its atoms is too low, by up to about half where that atom is much the lighter. The layer is held still too, so the stretch of a heavy atom's bond to one of its light atoms can be several times too low. The layer's copies are spectators, and whatever the equation names is added to them. Every structure has that same count, which stay whole on the slab but are arranged anew, and its energy is taken against the layer alone, as its own search arranged it, which needn't be the lowest way. What is added can squeeze the spectators into the rest of a small cell, which can cost more than on a wide face at this coverage. Only a metal atom that is added, bare or in a complex, may bond to spectators, and not if one of its ligands is their like. Any other bond to one counts as another species, and so as another step. Whether such a layer would form, or last at a process's temperature, isn't tested here.", "the_layer_alone_in_rev-vdW-DF2": {"copies_by_their_bonds": {"H to 1 Ni and 1 Si": 8, "H to 2 Ni": 4}}, "known_errors": ["Against 9 binding energies of H, O and small molecules on Ru, Rh and Ir, derived from measurements, the mean absolute error was 0.33 eV (29% of the mean size) in rev-vdW-DF2, 0.49 (43%) in r²SCAN+rVV10, 0.33 (29%) in optB88-vdW and 0.29 (25%) in RPBE. In rev-vdW-DF2, all of them were too strong. RPBE's error is mostly that of NH₃ and two alkanes, which it binds too weakly or not at all. In rev-vdW-DF2, 7 differences between them of over 0.2 eV (0.61 on average) were 25% off, and 100% had the right sign. So rev-vdW-DF2 missed our pass mark (0.2 eV and 25%, with differences under 50% off and 85% right in sign). Trends between faces are barely tested. No measured case had a halogen, a precursor or a large ligand, or was on Mo or a compound.", "That check is of clean faces. Among spectators only two values were checked, water's binding among O on Ru and CO's barrier to burning among O on Rh (with 0.44 of a layer, against the measured 0.5), and the mean absolute error was 0.18 eV (20% of the mean size) in rev-vdW-DF2, 0.33 (37%) in r²SCAN+rVV10, 0.18 (21%) in optB88-vdW and 0.27 (30%) in RPBE. These are too few for a pass.", "A lower arrangement may exist. A fragment that is no step's reactant has seldom had such a start.", "Of 161 random states and tops on covered faces, a search twice as long from another seed found one lower by over 0.1 eV for 29 (18%), by 1.12 eV at most, and only a higher one for 25. It found one for 1 of the 2 that had none.", "In 14 random cases with no spin in the narrower cells, VASP's r²SCAN+rVV10 gave the saddles' heights over their two ends within 0.008 eV of this program's on average (1.0% of their mean size), and 0.04 eV at worst."], "search": "The learned potential PET-MAD relaxed 56 starts, and then 32 changes to the lowest. The starts brought the free molecule down onto the layer or into a hole in it, or took its poses from the clean face, so a lower form may lie behind a barrier. Another learned potential relaxed the lowest again. DFT relaxed 6 of the proposed structures.", "reaction": "H2(g) → H2*", "its_energy_eV": {"covered": {"rev-vdW-DF2": -0.27, "r²SCAN+rVV10": -0.41, "optB88-vdW": -0.17, "RPBE": -0.04, "range": "0.37 eV, 166% of their mean size (0.24 eV without RPBE)", "signs": "agree"}, "clean": {"rev-vdW-DF2": -0.58, "r²SCAN+rVV10": -0.73, "optB88-vdW": -0.52, "RPBE": -0.37}}, "rise_from_the_clean_face_eV": {"rev-vdW-DF2": 0.31, "r²SCAN+rVV10": 0.32, "optB88-vdW": 0.35, "RPBE": 0.33, "range": "0.04 eV, 12% of their mean size (0.04 eV without RPBE)", "signs": "agree"}, "entrance": "PET-MAD pressed the molecule through the layer onto the slab and lifted it off in several ways, and DFT relaxed only the highest point of the lowest one or two, with the height of its centre held and springs that keep its bonds from stretching far, which can raise it. A point whose layer then moved by over 0.8 Å is passed over, so the easiest way in may be lower. It lay 2.3 Å from the slab, and at 0.00 eV against the free molecule in rev-vdW-DF2. So no clear barrier over the gas was seen, but the potential may hide one further in. The layer moved by up to 0.4 Å in that relaxation, so a point further in may lie higher.", "in_rev-vdW-DF2": {"bonded": "H to 1 Ni (×2)", "bonded_on_the_clean_face": "H to 1 Ni (×2)", "bonds_to_the_slab_Å": {"H1–Ni(s)": [1.64], "H2–Ni(s)": [1.64]}, "own_bonds_Å": {"H1–H2": 0.84}, "bader_charge_e": 0.0, "bader_charges_e": {"H1": -0.01, "H2": 0.01}, "work_function_eV": {"the_layer_alone": 5.33, "with_it": 5.01}, "wavenumbers_cm-1": "225 255 435 927 1475 3053", "to_the_nearest_spectators_Å": ["H2–H(l) 1.90", "H1–H(l) 2.58", "H1–H(l) 3.43"], "structure_Å": "H1 0.00 0.00 1.52; H2 0.51 0.61 1.79; Ni(s) 0.67 0.61 0.15; H(l) 1.76 1.66 0.80; H(l) -1.61 -1.81 0.65; H(l) -2.67 2.07 0.95"}, "run_times": ["a search for a fragment's layers with the learned potential PET-MAD (97 atoms): 1,831 s on 16 vCPUs (AMD EPYC).", "anneals by molecular dynamics, and relaxations with a learned potential, and not DFT (84 atoms): 115 s on one shared H100.", "relaxations with a learned potential, and not DFT, 2 runs (84 to 86 atoms): 1 s each on one shared H100.", "rev-vdW-DF2 relaxation of a slab in our DFT code, 10 runs (84 to 86 atoms): 44 to 274 s each on 16 vCPUs (AMD EPYC, Intel Xeon).", "rev-vdW-DF2 single point on a slab in our DFT code, with a search for lower electronic states, 4 runs (84 to 86 atoms): 35 to 334 s each on 16 vCPUs (AMD EPYC, Intel Xeon).", "a search for a fragment's poses with the learned potential PET-MAD (74 atoms): 314 s on 16 vCPUs (AMD EPYC).", "a search for a fragment's poses among spectators with the learned potential PET-MAD (86 atoms): 663 s on 16 vCPUs (Intel Xeon).", "r²SCAN+rVV10 single point on a slab in our DFT code, with a search for lower electronic states, 3 runs (84 to 86 atoms): 108 to 151 s each on 16 vCPUs (AMD EPYC).", "optB88-vdW single point on a slab in our DFT code, with a search for lower electronic states, 3 runs (84 to 86 atoms): 49 to 56 s each on 16 vCPUs (AMD EPYC, Intel Xeon).", "RPBE single point on a slab in our DFT code, with a search for lower electronic states, 3 runs (84 to 86 atoms): 33 to 51 s each on 16 vCPUs (AMD EPYC, Intel Xeon).", "rev-vdW-DF2 force constants of an adsorbate by finite differences in our DFT code (86 atoms): 402 s on 16 vCPUs (Intel Xeon).", "rev-vdW-DF2 relaxation with a molecule's height held in our DFT code, with the learned potential PET-MAD choosing the steps, 2 runs (86 atoms): 98 to 179 s each on 16 vCPUs (Intel Xeon)."]}